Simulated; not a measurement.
{"formula": "C8H11BF4N6O2", "space_group": "P-1", "property": "band gap", "method": {"name": "HSE06, without phonons or spin–orbit coupling, but for the values that name the coupling", "program": "dft", "known_error": "In our tests on crystals of molecules or rare-gas atoms, HSE06's gap was 2 to 4.6 eV narrower than our G₀W₀'s and 3.8 narrower than one measured band gap, though 0.3 above one edge of absorption."}, "notes": ["Coordinates of k are in the reciprocal axes of the conventional cell."], "structure": {"cell": {"a": 8.022, "b": 8.483, "c": 9.309, "alpha": 112.43, "beta": 87.4, "gamma": 103.54}, "sites": [["C", "2i", 0.0733, 0.1007, 0.3179], ["C", "2i", 0.0882, 0.8032, 0.8315], ["C", "2i", 0.1095, 0.4046, 0.3737], ["C", "2i", 0.1542, 0.2776, 0.4075], ["C", "2i", 0.1892, 0.4079, 0.9357], ["C", "2i", 0.3478, 0.3163, 0.0791], ["C", "2i", 0.3713, 0.6211, 0.1521], ["C", "2i", 0.418, 0.4925, 0.1816], ["H", "2i", 0.0406, 0.5369, 0.769], ["H", "2i", 0.0391, 0.8397, 0.2761], ["H", "2i", 0.1148, 0.0615, 0.8591], ["H", "2i", 0.1662, 0.5425, 0.4352], ["H", "2i", 0.1992, 0.9862, 0.4184], ["H", "2i", 0.2509, 0.3086, 0.4971], ["H", "2i", 0.2303, 0.6759, 0.0033], ["H", "2i", 0.3403, 0.0585, 0.0283], ["H", "2i", 0.4199, 0.7595, 0.2204], ["H", "2i", 0.4803, 0.2103, 0.184], ["H", "2i", 0.5056, 0.5219, 0.2781], ["B", "2i", 0.414, 0.828, 0.5833], ["O", "2i", 0.0864, 0.3787, 0.8255], ["O", "2i", 0.1904, 0.8387, 0.9408], ["N", "2i", 0.0096, 0.6347, 0.7412], ["N", "2i", 0.0453, 0.9313, 0.796], ["N", "2i", 0.107, 0.9659, 0.3381], ["N", "2i", 0.2311, 0.2773, 0.9634], ["N", "2i", 0.2608, 0.5791, 0.0303], ["N", "2i", 0.3968, 0.1851, 0.0956], ["F", "2i", 0.2606, 0.8182, 0.5094], ["F", "2i", 0.3941, 0.673, 0.6134], ["F", "2i", 0.4449, 0.9711, 0.7255], ["F", "2i", 0.4491, 0.1606, 0.5129]], "relaxed_in": "r²SCAN+rVV10", "starting_structure": "a measured one from the Crystallography Open Database"}, "values": {"band_gap_eV": 4.07, "gap_type": "indirect, but nearly direct", "valence_top_at": "zone-boundary point k = (0, 0.5, 0)", "conduction_bottom_at": "zone-boundary point k = (0.5, −0.5, 0.5)", "least_direct_gap_eV": 4.09, "least_direct_gap_at": "zone-boundary point k = (0, 0.5, 0)", "band_gap_with_spin_orbit_eV": 4.07}, "ground_state": {"method": "r²SCAN+rVV10", "program": "dft", "energy_above_hull_meV_per_atom": 88, "band_gap_eV": 3.25, "magnetic_order": "none"}, "notes_on_the_results": {"notes": ["Spin–orbit coupling doesn't change the gap in r²SCAN on this structure, and so is taken not to change HSE06's.", "The remaining notes are on the crystal's structure and ground state.", "Its volume ends 8% smaller than in the measured structure from which it began. The calculation leaves out thermal and zero-point expansion."]}, "run_times": {"this_property": ["HSE06 single point with band energies (64 atoms, 12 k-points, bands at 6 k-points): 33 s on 16 vCPUs (AMD EPYC).", "r²SCAN single point, 2 runs (64 atoms): 7 s (18 k-points) and 21 s (80 k-points) on 16 vCPUs (AMD EPYC).", "r²SCAN single point with band energies, 3 runs (64 atoms, 18 k-points): from 16 s (bands at 30 k-points) to 33 s (bands at 96 k-points) on 16 vCPUs (AMD EPYC), summing to 66 s.", "r²SCAN+SOC single point with band energies (64 atoms, 18 k-points, with a search for the band edges over many further k-points): 30 s on 16 vCPUs (Intel Xeon).", "Together these used 42 vCPU-minutes.", "Of these, the runs added for a study of the band edges with spin–orbit coupling (methods run: r²SCAN, r²SCAN+SOC) used 33 vCPU-minutes.", "A calculation may also rest on runs that weren't added for it."]}}